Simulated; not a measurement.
{"formula": "Ni2IrSi", "space_group": "P4/mmm", "property": "orbital make-up of the electronic states", "method": {"name": "r²SCAN, with Löwdin's projections of the states", "program": "our DFT code", "known_error": "In our tests on 61 crystals, our DFT code and VASP agreed within 0.05 eV on a centre and 1 point on a share nine times in ten, but another choice of orbitals often changes a share by 10 to 60% of itself, and typically moves a centre by 0.1 eV, or by 0.3 for an early metal's d and 0.7 for a metal's p."}, "notes": ["Our DFT code projects the states on free atoms' orbitals, made orthogonal by Löwdin's method, and our own script averages over energy, so counts and shares are approximate.", "A shell's centre is the mean energy of the middle 80% of its filled states, over all its element's atoms, and its marks are the means around their 10% and 90% points. Its count includes its share of the bonds, so a formally empty shell has one too.", "Energies are from the Fermi level, and states are counted down to −12 eV, or −17 for Si 3p. A shell may have gaps between its marks, so its centre is a mean and needn't be a level. Weight in a distant band can pull a mark far out, and the centre too.", "Densities of states are of both spins, and are converged to about 5%, except beside narrow peaks and in dips. Those at the Fermi level are averaged over about 0.1 eV, so beside a steep edge they take in its tail.", "The rest of the states lies in shells that aren't named, such as most elements' outer s, or in no orbital, as between the atoms. Most metals' empty p shells aren't projected on, so their neighbours' counts and shares take in part of that weight.", "These states are calculated without spin–orbit coupling, which would split Ir 5d."], "caution": "The crystal's structure or ground state is in some doubt; see the notes after the results.", "values": {"filled_shells": {"Ni 3d": {"electrons_per_atom": 8.8, "centre_eV": -2.13, "lower_mark_eV": -4.5, "upper_mark_eV": -0.8}, "Ir 5d": {"electrons_per_atom": 8.1, "centre_eV": -3.55, "lower_mark_eV": -6.3, "upper_mark_eV": -0.8}, "Si 3p": {"electrons_per_atom": 2.9, "centre_eV": -5.26, "lower_mark_eV": -7.8, "upper_mark_eV": -2.0}}, "states_at_the_fermi_level_per_eV_per_atom": 0.42, "mean_states_per_eV_per_atom_in_ranges_from_the_fermi_level": {"−1.5 to 0 eV": 1.5, "−0.3 to 0 eV": 0.62, "0 to 0.3 eV": 0.37, "0 to 1.5 eV": 0.4}, "shares_at_the_fermi_level_percent": {"Ni 3d": 56, "Ir 5d": 29, "Si 3p": 4, "the rest": 11}, "states_at_the_fermi_level_per_eV_per_atom_of_its_element": {"Ni 3d": 0.47, "Ir 5d": 0.49, "Si 3p": 0.07}}, "structure": {"cell": {"a": 3.541, "c": 3.721}, "sites": [["Ni", "2e", 0, 0.5, 0.5], ["Ir", "1a", 0, 0, 0], ["Si", "1c", 0.5, 0.5, 0]], "relaxed_in": "r²SCAN", "starting_structure": "a calculated one from the Alexandria database"}, "ground_state": {"method": "r²SCAN", "program": "our DFT code", "energy_above_hull_meV_per_atom": 51, "magnetic_order": "ferromagnetic"}, "notes_on_the_results": {"notes": ["Within 1.5 eV of the Fermi level the density of states, per eV and atom and averaged over about 0.1 eV, is highest (2.50) at −1.45 eV. It stays above half of that from −1.93 to −0.63 eV, which reaches beyond those 1.5 eV. Within 1.5 eV of the Fermi level it is lowest (0.29) at +0.80 eV.", "The remaining notes are on the crystal's structure and ground state.", "Another structure of this formula, one from Alexandria in space group Fmmm, lies 32 meV per atom below the crystal.", "DFT often gives a metal weak moments that the real one lacks, so this one's may not be real."]}, "run_times": {"this_property": ["Our DFT code, r²SCAN single point with density of states (4 atoms, 10×10×10 k-mesh, 6,498-point k-mesh for the density of states, spin-polarised): 84 s on 4 vCPUs (Intel Xeon)."]}}